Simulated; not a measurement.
{"formula": "HfRhSn", "space_group": "P-62c", "property": "Bader charges", "method": {"name": "r²SCAN, with Bader's analysis of the density", "program": "our DFT code", "known_error": "In our tests on over 100 crystals, our DFT code's and VASP's mean charges of an element differed by 0.01 e in the median, and by about 0.3 e at most, in perchlorates, where our DFT code's match a calculation with all the electrons."}, "notes": ["Sites are numbered by element in the order of the structure's list, and are given only where an element's atoms differ by 0.05 e or more.", "A Bader charge is not an oxidation state: in a salt it's usually smaller, and in an alloy it also counts how the atoms share the space.", "Our own script averages the atoms' charges, and gives any maximum of the density on a bond between two like atoms of a non-metal or metalloid to those atoms.", "Electrons between the atoms, as in an electride, count as an atom's unless the density has a maximum there.", "The values leave out spin–orbit coupling."], "structure": {"cell": {"a": 7.329, "c": 7.216}, "sites": [["Hf", "6h", 0.018, 0.406, 0.25], ["Rh", "2b", 0, 0, 0.25], ["Rh", "4f", "1/3", "2/3", 0.5373], ["Sn", "6g", 0.7295, 0, 0]], "relaxed_in": "r²SCAN", "starting_structure": "a calculated one from the Materials Project"}, "values": {"mean_charges_e": {"Hf": 1.65, "Rh": -1.53, "Sn": -0.12}, "charges_of_unlike_sites_e": {"Rh1": -1.32, "Rh2": -1.64}, "mean_basin_volumes_Å3": {"Hf": 14.4, "Rh": 21.3, "Sn": 20.2}}, "ground_state": {"method": "r²SCAN", "program": "our DFT code", "energy_above_hull_meV_per_atom": 0, "magnetic_order": "none"}, "run_times": {"this_property": ["Our DFT code, r²SCAN single point with Bader charges (18 atoms, 7×7×7 k-mesh): 2.0 min on 4 vCPUs (AMD EPYC)."]}}